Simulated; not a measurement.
{"formula": "Ag7PbP3S12", "space_group": "P2_1/c", "property": "the band gap in LAK, TASK, mTASK or HLE17, semilocal stand-ins for a hybrid", "method": {"name": "a meta-GGA made for gaps, starting from the crystal as relaxed in r²SCAN", "program": "VASP 6.6.1", "settings": {"functional": "LAK"}, "in_general": "Each meta-GGA is self-consistent on the ground state's structure and magnetic order, without spin–orbit coupling. Against measured gaps, our mean signed errors for s–p semiconductors and for insulators over 4.5 eV were: TASK +0.1 and −0.5 eV, mTASK +0.4 and +0.5, LAK −0.2 and −2.4, HLE17 −0.3 and −1.7, and r²SCAN −0.6 and −2.5. All were low for oxides with empty d shells, and TASK averaged −0.7 in oxides and fluorides. VASP gives the levels, and our own scripts find the band edges. Any check in GPAW calls Libxc through a wrapper of our own for LAK and HLE17, and makes some of its PAW files afresh."}, "values": {"band_gap_in_LAK_in_eV": null, "excess_of_the_least_direct_gap_over_the_band_gap_in_LAK_in_eV": null}, "structure": {"cell": {"a": 10.866, "b": 9.927, "c": 21.347, "beta": 118.97}, "sites": [["Ag", "4e", 0.0213, 0.1072, 0.4258], ["Ag", "4e", 0.0361, 0.6094, 0.5681], ["Ag", "4e", 0.3239, 0.1137, 0.2434], ["Ag", "4e", 0.3332, 0.7075, 0.0838], ["Ag", "4e", 0.356, 0.6378, 0.916], ["Ag", "4e", 0.3821, 0.5143, 0.5302], ["Ag", "4e", 0.3841, 0.1026, 0.7549], ["Pb", "4e", 0.0722, 0.5371, 0.2865], ["P", "4e", 0.0282, 0.7447, 0.4172], ["P", "4e", 0.3135, 0.7476, 0.7311], ["P", "4e", 0.3342, 0.2489, 0.4052], ["S", "4e", 0.0852, 0.2468, 0.6923], ["S", "4e", 0.1083, 0.2467, 0.0433], ["S", "4e", 0.1207, 0.2358, 0.3521], ["S", "4e", 0.1408, 0.5637, 0.4355], ["S", "4e", 0.1756, 0.6041, 0.9597], ["S", "4e", 0.1995, 0.7117, 0.7831], ["S", "4e", 0.241, 0.5824, 0.1673], ["S", "4e", 0.2848, 0.5898, 0.6609], ["S", "4e", 0.3802, 0.0683, 0.871], ["S", "4e", 0.4095, 0.2449, 0.0131], ["S", "4e", 0.4271, 0.0943, 0.3783], ["S", "4e", 0.48, 0.2404, 0.1949]], "relaxed_in": "r²SCAN", "starting_structure": "a measured one from the Crystallography Open Database"}, "notes_on_the_results": {"notes": ["Band gap in LAK, by VASP, on the structure that r²SCAN gave: not settled, since VASP was stopped at our time limit for one cycle."]}, "run_times": {"this_calculation": ["VASP, LAK ground state and band-edge search, unfinished (92 atoms, 8 k-points): 5.7 h on 60 vCPUs (AMD EPYC)."]}}